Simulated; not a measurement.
{"formula": "NaBaIrF6", "space_group": "P312", "property": "effective masses", "method": {"name": "r²SCAN without spin–orbit coupling or phonons, as the bare bands' conductivity masses, averaged over each edge's carriers at 300 K", "program": "The DFT code and BoltzTraP2 26.3.1"}, "notes": ["A carrier's mass is the harmonic mean over directions.", "The distance to the next band is the least at one k-point, among the states within 0.1 eV of the edge.", "Spin–orbit coupling on its heavy atoms can change the masses markedly.", "Values are capped at 50 mₑ. A heavier mass is only rough, and the interpolation's noise can make it far too light.", "Coordinates of k are in the reciprocal axes of the conventional cell.", "The remaining notes are on the crystal's structure and ground state.", "In our tests on compounds of Rh, Ir, Pd, Pt or Au with oxygen or a halogen, the gap in r²SCAN was typically 30 to 50% narrower than HSE06's, which may itself be too wide.", "With spin–orbit coupling a gap in r²SCAN is usually too narrow, so it needn't be nearer the real one than the gap without."], "caution": "Some of these results are doubtful; see the notes after them.", "structure": {"cell": {"a": 5.61, "c": 5.569}, "sites": [["Na", "1a", 0, 0, 0], ["Ba", "1d", "1/3", "2/3", 0.5], ["Ir", "1e", "2/3", "1/3", 0], ["F", "6l", 0.368, 0.0451, 0.791]], "relaxed_in": "r²SCAN", "starting_structure": "a calculated one from the Alexandria database"}, "values": {"electron_mass_mₑ": 6.8, "electron_masses_by_direction_mₑ": {"in the ab plane": 7.3, "along c": 6.0}, "electron_density_of_states_mass_mₑ": 12, "effective_density_of_conduction_states_at_300_K_per_cm3": 1e+21, "conduction_bottom_at": "near k = (0.34, 0.31, 0.13)", "distance_to_the_next_conduction_band_eV": 0.07, "hole_mass_mₑ": "over 50", "hole_masses_by_direction_mₑ": {"in the ab plane": "over 50", "along c": 36}, "hole_density_of_states_mass_mₑ": 45, "effective_density_of_valence_states_at_300_K_per_cm3": 7.6e+21, "valence_top_at": "L", "distance_to_the_next_valence_band_eV": 0.0}, "ground_state": {"method": "r²SCAN", "program": "dft", "energy_above_hull_meV_per_atom": 51, "magnetic_order": "none"}, "notes_on_the_results": {"notes": ["Holes, whose edge lies at L: 100 mₑ in the ab plane and 36.2 along c, with a harmonic mean of 63. Their density-of-states mass, with all bands and valleys, is 45.1 mₑ. At the edge's own wavevector, the next band lies 0.07 eV lower. Among the states within 0.1 eV of the edge, that vertical distance falls to zero."], "on_the_method": {"known_error": "We have no test on bands as narrow as its electrons' and holes', whose masses depend strongly on the functional, and whose real carriers often hop as small polarons."}}, "run_times": {"this_property": ["r²SCAN single point with band energies, 2 runs (9 atoms, 4×4×4 k-mesh): 8 s (bands at 1 k-point) and 38 s (bands at 65 k-points) on 4 vCPUs (Intel Xeon).", "r²SCAN single point with band energies, 3 runs (9 atoms, 4×4×4 k-mesh): from 6 s to 22 s (both of those: bands at 320 k-points) on 16 vCPUs, summing to 35 s.", "BoltzTraP2, band interpolation and Boltzmann transport (9 atoms, 5 bands, 246 irreducible k-points): 5 s on 4 vCPUs (Intel Xeon).", "Together these used 13 vCPU-minutes."]}}